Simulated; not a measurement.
{"series": "Capture at the levels of Al_Si–Al_Si in 4H-SiC", "what_changes": "the charge", "about": "These values are gathered from the members' own records, and the series may have further members that aren't given here. A pair of members is compared in the methods that have both. The methods disagree on it if two put it in opposite orders, each by more than any stated margin, and it's otherwise too close to tell if one is within that margin. Signs are counted likewise. A percentage is null where the mean size is within the margin. Agreement between methods doesn't show that they're right.", "quantities": [{"quantity": "the level above the valence band, in eV", "methods_and_checks": ["DFT, in supercells of 120 to 224 sites, with the screened hybrid HSE06, r²SCAN with 1/ε∞ of exact exchange (DD-r²SCAN), the middle-range hybrid HISS and plain r²SCAN. Each has its own band edges and its own curves, along the line between the two charges' minima. A small v is a vacancy. HSE06's levels passed their lab check, missing 55 measured ones, mostly in Si, Ge and GaN, by 0.13 eV on average (10% of the gap), while HISS's and r²SCAN's failed it. HSE06's differences within a host missed by 0.14 eV, nearly their own mean size, its only three in oxides were about 0.4 eV too shallow, and no gate oxide or silicon nitride was checked."], "members": [{"member": "(0/-1)", "note": "It lies on the quasi-cubic site of Si and the quasi-cubic site of Si. Its own record has further notes.", "HSE06": 0.13, "DD-r²SCAN": 0.25, "HISS": 0.12, "r²SCAN": 0.1}, {"member": "(-1/-2)", "note": "It lies on the hexagonal site of Si and the hexagonal site of Si. Its own record has further notes.", "HSE06": 0.82, "DD-r²SCAN": 0.96, "HISS": 1.02, "r²SCAN": 0.6}], "agreement": {"margin": 0.03, "all methods": {"on_each_member's_sign": {"disagree": 0}, "on_each_pair's_order": {"disagree": 0}}, "DD-r²SCAN against HSE06": {"on_each_member's_sign": {"disagree": 0}, "on_each_pair's_order": {"disagree": 0}, "mean_difference": 0.13, "mean_absolute_difference_as_percent_of_the_mean_size": 27.4, "mean_absolute_difference_in_changes_between_members_as_percent_of_their_mean_size": 2.9}, "HISS against HSE06": {"on_each_member's_sign": {"disagree": 0}, "on_each_pair's_order": {"disagree": 0}, "mean_difference": 0.095, "mean_absolute_difference_as_percent_of_the_mean_size": 22.1, "mean_absolute_difference_in_changes_between_members_as_percent_of_their_mean_size": 30.4}, "r²SCAN against HSE06": {"on_each_member's_sign": {"disagree": 0}, "on_each_pair's_order": {"disagree": 0}, "mean_difference": -0.125, "mean_absolute_difference_as_percent_of_the_mean_size": 26.3, "mean_absolute_difference_in_changes_between_members_as_percent_of_their_mean_size": 27.5}}}, {"quantity": "the mean of the two charges' relaxation energies, in eV", "methods_and_checks": ["DFT, in supercells of 120 to 224 sites, with the screened hybrid HSE06, r²SCAN with 1/ε∞ of exact exchange (DD-r²SCAN), the middle-range hybrid HISS and plain r²SCAN. Each has its own band edges and its own curves, along the line between the two charges' minima. A small v is a vacancy. These missed their lab check: 20 in HSE06, mostly in GaN, were too large by 0.17 eV on average (53% of their mean), as an offset and not a factor, though changes within a host were good to 28%."], "members": [{"member": "(0/-1)", "note": "It lies on the quasi-cubic site of Si and the quasi-cubic site of Si. Its own record has further notes. HSE06's and HISS's rest on an extended curve.", "HSE06": 0.13, "DD-r²SCAN": 0.13, "HISS": 0.26, "r²SCAN": 0.1}, {"member": "(-1/-2)", "note": "It lies on the hexagonal site of Si and the hexagonal site of Si. Its own record has further notes.", "HSE06": 0.32, "DD-r²SCAN": 0.34, "HISS": 0.45, "r²SCAN": 0.2}], "agreement": {"margin": 0.03, "all methods": {"on_each_member's_sign": {"disagree": 0}, "on_each_pair's_order": {"disagree": 0}}, "DD-r²SCAN against HSE06": {"on_each_member's_sign": {"disagree": 0}, "on_each_pair's_order": {"disagree": 0}, "mean_difference": 0.01, "mean_absolute_difference_as_percent_of_the_mean_size": 4.4, "mean_absolute_difference_in_changes_between_members_as_percent_of_their_mean_size": 10.5}, "HISS against HSE06": {"on_each_member's_sign": {"disagree": 0}, "on_each_pair's_order": {"disagree": 0}, "mean_difference": 0.13, "mean_absolute_difference_as_percent_of_the_mean_size": 57.8, "mean_absolute_difference_in_changes_between_members_as_percent_of_their_mean_size": 0.0}, "r²SCAN against HSE06": {"on_each_member's_sign": {"disagree": 0}, "on_each_pair's_order": {"disagree": 0}, "mean_difference": -0.075, "mean_absolute_difference_as_percent_of_the_mean_size": 33.3, "mean_absolute_difference_in_changes_between_members_as_percent_of_their_mean_size": 47.4}}}, {"quantity": "the classical barrier to capturing a hole, in eV, where the level is in the gap and the curves give one under 2.5", "methods_and_checks": ["DFT, in supercells of 120 to 224 sites, with the screened hybrid HSE06, r²SCAN with 1/ε∞ of exact exchange (DD-r²SCAN), the middle-range hybrid HISS and plain r²SCAN. Each has its own band edges and its own curves, along the line between the two charges' minima. A small v is a vacancy. These missed their lab check: half of 16 in HSE06 were 0.12 to 2.3 eV where the measured activation energy is under 0.09, so a high one doesn't show that the real capture is slow."], "members": [{"member": "(0/-1)", "note": "It lies on the quasi-cubic site of Si and the quasi-cubic site of Si. Its own record has further notes. HSE06's, DD-r²SCAN's and HISS's rest on an extended curve.", "HSE06": 0.0, "DD-r²SCAN": 0.04, "HISS": 0.0, "r²SCAN": 0.0}, {"member": "(-1/-2)", "note": "It lies on the hexagonal site of Si and the hexagonal site of Si. Its own record has further notes. HSE06's, DD-r²SCAN's, HISS's and r²SCAN's rest on an extended curve."}]}]}